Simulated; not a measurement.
{"formula": "HfZr2Ni2Pd2As4", "space_group": "Pm", "property": "relaxed structure and formation energy", "method": {"name": "r²SCAN", "program": "dft", "known_error": "On compounds other than oxides and halides in our tests, it missed measured formation enthalpies by 0.06 eV per atom and volumes by 1.6% on average. Its competing phases and elements may have used any of our builds. Put on one zero, their energies agreed within 0.13 meV per atom in nine of ten, but about one magnetic run in fifty ended in another state."}, "notes": ["A learned potential took the relaxation's first steps, and DFT finished it. No distortion of lower symmetry was looked for, except any that an order of spins or orbitals brings, so the crystal may be unstable against one.", "The values with spin–orbit coupling rest on a further run, with no atom moved. All the others leave it out.", "The hull is built from a list of measured and predicted phases of these elements, in the same method. Most of those were relaxed by a learned potential and then loosely by DFT, which in a few left the potential's cell as it was.", "In our tests the cohesive energies of 22 transition metals missed by 0.4 eV per atom on average, and a compound carries its elements' errors in proportion.", "The states at the Fermi level are averaged over about 0.1 eV.", "A label such as Zr1 counts that element's sites, in the structure's order.", "The formation energy is relative to hcp Hf, ω-Zr (lower in r²SCAN than its usual form), ferromagnetic fcc Ni, fcc Pd (ferromagnetic in r²SCAN, unlike the real metal; the moments lower that metal by about 10 meV per Pd atom) and black As (not its usual form).", "Our list of phases has no other structure of this formula, so none was compared."], "structure": {"cell": {"a": 6.595, "b": 3.861, "c": 7.388, "beta": 91.04}, "sites": [["Hf", "1a", 0, 0, 0], ["Zr", "1b", 0.0661, 0.5, 0.6148], ["Zr", "1b", 0.5546, 0.5, 0.4806], ["Ni", "1a", 0.9101, 0, 0.3606], ["Ni", "1b", 0.151, 0.5, 0.2491], ["Pd", "1a", 0.3753, 0, 0.7455], ["Pd", "1b", 0.6774, 0.5, 0.873], ["As", "1a", 0.2755, 0, 0.399], ["As", "1a", 0.7804, 0, 0.6662], ["As", "1b", 0.282, 0.5, 0.9504], ["As", "1b", 0.7826, 0.5, 0.1961]], "relaxed_in": "r²SCAN", "before_relaxation": {"source": "a calculated one from the Open Quantum Materials Database", "space_group": "Pm", "cell": {"a": 6.605, "b": 3.886, "c": 7.465, "beta": 90.92}, "sites": [["Hf", "1a", 0, 0, 0], ["Zr", "1b", 0.068, 0.5, 0.6164], ["Zr", "1b", 0.5561, 0.5, 0.4828], ["Ni", "1a", 0.9068, 0, 0.3604], ["Ni", "1b", 0.1504, 0.5, 0.2483], ["Pd", "1a", 0.3782, 0, 0.7482], ["Pd", "1b", 0.6793, 0.5, 0.8736], ["As", "1a", 0.2758, 0, 0.4006], ["As", "1a", 0.7821, 0, 0.6675], ["As", "1b", 0.2831, 0.5, 0.9505], ["As", "1b", 0.7791, 0.5, 0.1958]]}}, "values": {"formation_energy_eV_per_atom": -0.88, "energy_above_hull_meV_per_atom": 12, "cohesive_energy_eV_per_atom": 5.13, "band_gap_eV": 0.0, "states_at_fermi_level_per_eV_per_atom": 0.13, "unenhanced_sommerfeld_coefficient_mJ_per_K2_per_mol_of_atoms": 0.3, "density_g_per_cm3": 8.75, "volume_Å3_per_atom": 17.1, "magnetic_order": "none", "formation_energy_with_spin_orbit_eV_per_atom": -0.878, "band_gap_with_spin_orbit_eV": 0.0, "states_at_fermi_level_with_spin_orbit_per_eV_per_atom": 0.13, "dimensions_of_bonding": 3, "is_polar": true, "nearest_neighbours_Å": {"Ni–As": 2.37, "Pd–As": 2.47, "Zr–As": 2.61, "Hf–As": 2.71}, "neighbours": {"Hf": "5 As (2 at 2.71, 2 at 2.82 and 1 at 2.84 Å), 3 Ni (1 at 2.74 and 2 at 2.84 Å), 3 Pd (2 at 3.01 and 1 at 3.14 Å) and 2 Zr at 3.47 Å [1 more As at 3.43 Å]", "Zr1": "5 As (2 at 2.73, 1 at 2.84 and 2 at 2.87 Å), 3 Ni (1 at 2.77 and 2 at 2.87 Å), 3 Pd (2 at 2.96 and 1 at 3.22 Å), 2 Zr at 3.39 and 3.50 Å and 2 Hf at 3.47 Å [1 more As at 3.59 Å]", "Zr2": "5 As (1 at 2.61, 2 at 2.73 and 2 at 2.78 Å), 3 Pd (1 at 3.00 and 2 at 3.01 Å), 3 Ni (1 at 3.14 and 2 at 3.18 Å) and 2 Zr at 3.39 and 3.50 Å", "Ni1": "4 As (3 at 2.42 and 1 at 2.43 Å), 2 Ni at 2.64 Å, 1 Hf at 2.74 Å and 4 Zr (2 at 2.87 and 2 at 3.18 Å) [NiAs₄ tetrahedron, angles 105 to 113°]", "Ni2": "4 As (2 at 2.37, 1 at 2.38 and 1 at 2.45 Å), 2 Ni at 2.64 Å, 2 Zr at 2.77 and 3.14 Å and 2 Hf at 2.84 Å [NiAs₄ tetrahedron, angles 103 to 114°]", "Pd1": "4 As (2 at 2.54, 1 at 2.63 and 1 at 2.75 Å), 2 Pd at 2.92 Å, 4 Zr (2 at 2.96 and 2 at 3.01 Å) and 1 Hf at 3.14 Å [PdAs₄ tetrahedron, angles 91 to 121°]", "Pd2": "4 As (1 at 2.47, 2 at 2.56 and 1 at 2.68 Å), 2 Pd at 2.92 Å, 2 Zr at 3.00 and 3.22 Å and 2 Hf at 3.01 Å [PdAs₄ tetrahedron, angles 93 to 120°]", "As1": "3 Ni (2 at 2.37 and 1 at 2.42 Å), 1 Pd at 2.63 Å and 4 Zr (2 at 2.73 and 2 at 2.87 Å)", "As2": "1 Ni at 2.43 Å, 3 Pd (2 at 2.56 and 1 at 2.75 Å), 4 Zr (2 at 2.73 and 2 at 2.78 Å) and 1 Hf at 2.84 Å", "As3": "1 Ni at 2.38 Å, 3 Pd (2 at 2.54 and 1 at 2.68 Å), 2 Hf at 2.71 Å and 1 Zr at 2.84 Å", "As4": "3 Ni (2 at 2.42 and 1 at 2.45 Å), 1 Pd at 2.47 Å, 1 Zr at 2.61 Å and 2 Hf at 2.82 Å"}, "shortest_distances_of_other_pairs_Å": {"Hf–Hf": 3.86}, "lowest_mixture_of_other_formulas": [{"formula": "Zr2Ni3As3", "space_group": "Pnma", "share_of_atoms": 0.485, "formation_energy_eV_per_atom": -0.861, "structure_is_from": "OQMD"}, {"formula": "Hf3Pd4As4", "space_group": "Pm", "share_of_atoms": 0.302, "formation_energy_eV_per_atom": -0.847, "structure_is_from": "OQMD"}, {"formula": "Zr3Pd4As4", "space_group": "Pm", "share_of_atoms": 0.127, "formation_energy_eV_per_atom": -0.934, "structure_is_from": "OQMD"}, {"formula": "ZrAs", "space_group": "P6_3/mmc", "share_of_atoms": 0.052, "formation_energy_eV_per_atom": -1.332, "structure_is_from": "the Materials Project"}, {"formula": "HfPd3", "space_group": "P6_3/mmc", "share_of_atoms": 0.035, "formation_energy_eV_per_atom": -0.881, "structure_is_from": "the Materials Project"}], "energy_above_that_mixture_meV_per_atom": 12}, "notes_on_the_results": {"notes": ["Through its 5 As, Hf shares edges with 2 Hf, 2 Zr, 3 Ni and 3 Pd, and corners with 4 Zr, 3 Ni and 5 Pd. Through its 5 As, Zr1 shares edges with 2 Hf, 4 Zr, 3 Ni and 3 Pd, and corners with 4 Zr (Zr–As–Zr 133 to 142°), 3 Ni and 5 Pd. Through its 5 As, Zr2 shares edges with 4 Zr, 3 Ni and 3 Pd, and corners with 4 Hf, 4 Zr (Zr–As–Zr 133 to 142°), 5 Ni and 3 Pd. Through its 4 As, Ni1 shares edges with 1 Hf, 4 Zr and 2 Ni, and corners with 3 Hf, 2 Zr, 2 Ni (Ni–As–Ni 106°) and 6 Pd. Through its 4 As, Ni2 shares edges with 2 Hf, 2 Zr and 2 Ni, and corners with 6 Zr, 2 Ni (Ni–As–Ni 109°) and 6 Pd. Through its 4 As, Pd1 shares edges with 1 Hf, 4 Zr and 2 Pd, and corners with 3 Hf, 2 Zr, 6 Ni and 2 Pd (Pd–As–Pd 99°). Through its 4 As, Pd2 shares edges with 2 Hf, 2 Zr and 2 Pd, and corners with 2 Hf, 6 Zr, 6 Ni and 2 Pd (Pd–As–Pd 98°).", "No lower state came from starting with parallel spins.", "It has no gap, as the valence and conduction bands overlap, by at least 0.36 eV.", "With spin–orbit coupling it has no gap, as the valence and conduction bands overlap by at least 0.34 eV. Without it there is none, as they overlap by at least 0.36 eV. The two overlaps come from different k-points, so a change in them needn't all be the coupling's."]}, "run_times": {"relaxation_and_ground_state": ["The learned potential PET-OMat, first guess at the structure, which DFT may not use (11 atoms): 8 s on 4 vCPUs (AMD EPYC).", "r²SCAN single point, 2 runs (11 atoms): 32 s (168 k-points, light settings) and 35 s (54 k-points, spin-polarised) on 4 vCPUs (AMD EPYC).", "r²SCAN single point, 3 runs (11 atoms): from 15 s (168 k-points, spin-polarised, light settings) to 27 s (480 k-points) on 16 vCPUs (AMD EPYC), summing to 58 s.", "r²SCAN relaxation (11 atoms, 210 k-points, 6 steps): 25 s on 16 vCPUs (AMD EPYC).", "r²SCAN single point with band energies, 3 runs (11 atoms, 240 k-points): from 15 s (bands at 25 k-points) to 82 s (bands at 1,080 k-points) on 16 vCPUs (AMD EPYC), summing to 2.1 min.", "r²SCAN single point with band energies (11 atoms, 240 k-points, bands at 10 k-points): 69 s on 4 vCPUs (AMD EPYC).", "r²SCAN single point with density of states (11 atoms, 96 k-points, 768-point k-mesh for the density of states): 18 s on 16 vCPUs (AMD EPYC).", "r²SCAN+SOC single point with density of states (11 atoms, 96 k-points, 768-point k-mesh for the density of states): 81 s on 16 vCPUs (AMD EPYC).", "r²SCAN+SOC single point with band energies (11 atoms, 96 k-points, bands at 14 k-points): 39 s on 16 vCPUs (AMD EPYC).", "Together these used 1.7 vCPU-hours."]}}